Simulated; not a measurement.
{"formula": "MgGa2F6", "space_group": "C2/c", "property": "surface energy and band edges", "of": {"face": "(0 1 0)", "termination": "2 F, with 2 F at 0.15 Å and Mg at 0.52 Å beneath it as cut"}, "method": {"name": "r²SCAN on a slab, with HSE06 for the band edges that are marked so", "program": "dft", "known_error": "In our tests on ten faces, ionisation energies were on average 0.4 eV off in HSE06 and 0.8 in r²SCAN, and up to 1.1 and 1.7 too low (MgO), and seven faces' affinities 0.3 and 0.4 eV off on average, and up to 0.9 and 1.2; the surface energy is untested."}, "notes": ["The cut parts groups that share a corner in the crystal, and leaves the bridging F on only one of them. Such a face may bond again in a way that wasn't found, and lie much lower.", "The cut breaks 6.3 Ga–F (1.99 Å) and 6.3 Mg–F (2.12 Å) bonds per nm², for the two new faces together.", "The slab is bare and stoichiometric. A learned potential (PET-OMat) chose its cut and starting positions, from which r²SCAN relaxed it, with its middle held. A reconstruction may have been missed.", "The remaining notes are on the crystal's structure and ground state.", "The gap of a halide in r²SCAN is typically 25 to 35% too narrow, by our tests."], "caution": "Some of these results are doubtful; see the notes after them.", "structure": {"cell": {"a": 14.143, "b": 8.309, "c": 4.735, "beta": 107.28}, "sites": [["Mg", "4e", 0, 0.121, 0.25], ["Ga", "8f", 0.1977, 0.151, 0.8464], ["F", "8f", 0.0816, 0.0764, 0.9839], ["F", "8f", 0.095, 0.2447, 0.5397], ["F", "8f", 0.2571, 0.4413, 0.4581]], "relaxed_in": "r²SCAN", "starting_structure": "a calculated one from the Alexandria database", "slab": {"atoms": 90, "thickness_A": 20.8, "surface_cell": {"a": 4.73, "b": 13.51, "gamma": 92.3}}}, "values": {"surface_energy_J_per_m2": 0.27, "ionisation_energy_eV": 8.09, "electron_affinity_eV": 3.43, "ionisation_energy_hse06_eV": 8.58, "electron_affinity_hse06_eV": 3.12, "gap_at_face_eV": 4.65, "tensile_surface_stress_averaged_over_directions_N_per_m": -0.3, "outer_atoms_move_out_from_slab_middle_A": {"F": 0.02}}, "ground_state": {"method": "r²SCAN", "program": "dft", "energy_above_hull_meV_per_atom": 94, "magnetic_order": "none"}, "notes_on_the_results": {"notes": ["Relaxing moves F atoms by up to 1.6 Å, so the values are of a face that has rearranged, and may no longer end as it was cut."]}, "run_times": {"this_property": ["The learned potential PET-OMat, first guess at the structure, which DFT may not use (18 atoms): 12 s on 4 vCPUs (AMD EPYC).", "The learned potential PET-OMat, screening and relaxations of candidate slabs, 3 runs (at most 128 atoms): from 3.6 min (1 face) to 8.6 min (14 faces) on 16 vCPUs (AMD EPYC), summing to 17 min.", "r²SCAN relaxation in a fixed cell, 10 runs (cell with vacuum): from 35 s (54 atoms, 4 k-points, 6 steps) to 75 s (54 atoms, 4 k-points, 17 steps) on 16 vCPUs (Intel Xeon), summing to 8.7 min.", "r²SCAN single point, 14 runs (cell with vacuum): from 16 s (54 atoms, 4 k-points) to 1.9 min (90 atoms, 9 k-points) on 16 vCPUs (Intel Xeon), summing to 8.8 min.", "r²SCAN single point, 4 runs: from 18 s (18 atoms, 54 k-points) to 24 s (54 atoms, 3 k-points, cell with vacuum) on 4 vCPUs (Intel Xeon), summing to 84 s.", "r²SCAN single point with band energies, 5 runs (90 atoms, cell with vacuum): from 1.9 min (9 k-points, bands at 20 k-points) to 2.4 min (9 k-points, bands at 17 k-points) on 16 vCPUs (Intel Xeon), summing to 10 min.", "r²SCAN single point with band energies, 2 runs (18 atoms, bands at 1 k-point): 12 s (30 k-points) and 12 s (36 k-points) on 4 vCPUs (Intel Xeon).", "HSE06 single point with band energies (18 atoms, 30 k-points, bands at 2 k-points): 29 s on 16 vCPUs (Intel Xeon).", "HSE06 single point, 5 runs (54 atoms, cell with vacuum): from 88 s to 2.8 min (both of those: 4 k-points) on 16 vCPUs (Intel Xeon), summing to 10 min.", "Together these used 15 vCPU-hours.", "These runs were for 5 cuts of its faces together."]}}